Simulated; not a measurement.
{"formula": "PdSiSe3", "space_group": "C2/m", "property": "Seebeck coefficient against doping and temperature", "of": {"carriers": "holes"}, "method": {"name": "Boltzmann equation at a constant relaxation time, on r²SCAN's bands with spin–orbit coupling and without rVV10", "program": "The DFT code and BoltzTraP2 26.3.1", "known_error": "In our only tests with gaps over 1 eV in r²SCAN, on three oxides and TiCoSb, whose gaps reach 2.2 eV, it fell short of all 14 measured coefficients, typically by a third. Our checks add no k-points between the lines that a note describes, so a value can occasionally be off by several times what they show, above all where many bands cross near an edge, as in a supercell."}, "notes": ["Each mass is that of one parabolic band with as many holes and the same conductivity or Seebeck coefficient. Those are of the holes alone, and count the undoped crystal's own among them.", "The values without an axis are for grains of all orientations side by side. In so low a symmetry the axes are the conductivity's principal ones, which are found anew at each doping and temperature.", "While one sign of carrier conducts, the coefficient depends on how the relaxation time changes with energy, and not on its length. The second set of values has scattering in proportion to the density of states, which in doped crystals missed measurements by more, nearly always falling short, and sometimes had the wrong sign.", "Doping only moves the Fermi level in the static crystal's bands, which is crude at 10²¹ per cm³. Phonon drag and polarons are left out, and whether the crystal can be so doped or so heated isn't calculated.", "The remaining notes are on the crystal's structure and ground state.", "The gap in r²SCAN+rVV10 is typically 20 to 30% too narrow, by our tests."], "caution": "Some of these results are doubtful; see the notes after them.", "structure": {"cell": {"a": 14.609, "b": 3.579, "c": 9.484, "beta": 105.62}, "sites": [["Pd", "4i", 0.1099, 0, 0.4716], ["Si", "4i", 0.4145, 0, 0.1965], ["Se", "4i", 0.1286, 0, 0.9604], ["Se", "4i", 0.3211, 0, 0.3549], ["Se", "4i", 0.4241, 0, 0.7116]], "relaxed_in": "r²SCAN+rVV10", "starting_structure": "a calculated one, made by putting other elements into a structure from the Materials Project or the Crystallography Open Database and relaxing it with the learned potential PET-OMat"}, "values": {"net_doping_per_cm3": [1e+18, 1e+19, 1e+20, 1e+21], "seebeck_coefficient_microvolt_per_K": {"300 K": [597, 401, 224, 110], "600 K": [739, 541, 347, 172], "900 K": [491, 594, 401, 211]}, "seebeck_coefficient_with_scattering_by_density_of_states_microvolt_per_K": {"300 K": [512, 314, 123, 4], "600 K": [628, 431, 237, 81], "900 K": [-81, 492, 314, 142]}, "seebeck_coefficient_by_axis_microvolt_per_K": {"best conducting": {"300 K": [575, 380, 208, 96], "600 K": [718, 520, 326, 147], "900 K": [null, 567, 373, 249]}, "second": {"300 K": [618, 421, 231, 107], "600 K": [731, 533, 338, 212], "900 K": [null, 632, 441, 181]}, "third": {"300 K": [615, 419, 245, 137], "600 K": [780, 582, 388, 164], "900 K": [697, 585, 389, 199]}}, "conductivity_over_relaxation_time_1e18_per_ohm_m_s": {"300 K": [0.019, 0.19, 1.8, 13], "600 K": [0.012, 0.12, 1.2, 10], "900 K": [0.012, 0.095, 0.94, 8.5]}, "conductivity_over_relaxation_time_by_axis_1e18_per_ohm_m_s": {"best conducting": {"300 K": [0.027, 0.27, 2.4, 17], "600 K": [0.015, 0.15, 1.5, 12], "900 K": [0.013, 0.1, 1.0, 9.2]}, "second": {"300 K": [0.018, 0.18, 1.8, 12], "600 K": [0.012, 0.12, 1.2, 9.4], "900 K": [0.013, 0.094, 0.94, 8.8]}, "third": {"300 K": [0.012, 0.12, 1.2, 9.8], "600 K": [0.01, 0.1, 0.99, 9.4], "900 K": [0.0098, 0.087, 0.86, 7.6]}}, "undoped_seebeck_coefficient_microvolt_per_K": {"600 K": -635, "900 K": -450}, "undoped_seebeck_coefficient_with_scattering_by_density_of_states_microvolt_per_K": {"600 K": -908, "900 K": -616}, "undoped_seebeck_coefficient_by_axis_microvolt_per_K": {"best conducting": {"600 K": -830, "900 K": -574}, "second": {"600 K": -647, "900 K": -461}, "third": {"600 K": 115, "900 K": 130}}, "undoped_conductivity_over_relaxation_time_1e18_per_ohm_m_s": {"600 K": 0.00016, "900 K": 0.012}, "undoped_conductivity_over_relaxation_time_by_axis_1e18_per_ohm_m_s": {"best conducting": {"600 K": 0.00022, "900 K": 0.018}, "second": {"600 K": 0.0002, "900 K": 0.014}, "third": {"600 K": 6e-05, "900 K": 0.004}}, "undoped_carriers_of_each_sign_per_cm3": {"600 K": 2500000000000000.0, "900 K": 2.4e+17}, "fermi_level_below_the_valence_band_top_eV": {"300 K": [-0.11, -0.05, 0.02, 0.11], "600 K": [-0.31, -0.19, -0.07, 0.07], "900 K": [-0.52, -0.35, -0.17, 0.02]}, "conductivity_mass_in_electron_masses": {"300 K": [1.5, 1.5, 1.6, 2.2], "600 K": [2.3, 2.3, 2.3, 2.8], "900 K": [3.0, 3.0, 3.0, 3.3]}, "seebeck_mass_in_electron_masses": {"300 K": [2.2, 2.3, 2.5, 4.0], "600 K": [3.4, 3.4, 3.4, 3.8], "900 K": [3.5, 3.5, 3.5, 3.5]}, "highest_power_factor_over_relaxation_time_1e10_W_per_m_K2_s": {"300 K": 16, "600 K": 30, "900 K": 38}, "doping_at_that_power_factor_per_cm3": {"300 K": 8e+20, "600 K": 1e+21, "900 K": 1e+21}, "seebeck_coefficient_at_that_power_factor_microvolt_per_K": {"300 K": 119, "600 K": 172, "900 K": 211}, "gap_of_these_bands_eV": 1.14}, "ground_state": {"method": "r²SCAN+rVV10", "program": "dft", "energy_above_hull_meV_per_atom": 0, "magnetic_order": "none"}, "notes_on_the_results": {"notes": ["The undoped crystal's own electrons and holes change the coefficient by 10 μV/K or more up to 10¹⁸ per cm³ at 900 K, and the second set's often at heavier doping and lower temperature too. Those values hang on the gap, and on giving electrons and holes the same relaxation time. r²SCAN usually makes a gap too narrow.", "The bands have a gap of 1.14 eV, against a gap of 1.15 eV without spin–orbit coupling.", "Within 0.3 eV of their top, the valence bands have maxima at the zone-boundary point k = (0, 0, 0.5) (one valley), at a point near k = (0.59, 0.2, −0.27) (4 valleys, 0.08 eV lower) and at the zone-boundary point k = (0, 0, 0.5) (one valley, 0.16 eV lower). Here k is in the reciprocal axes of the conventional cell. Valleys with a barrier of under 15 meV between them count as one. Where two bands cross, the interpolation can make the crossing look like a valley.", "The sums count the calculated bands' states within 1.2 eV of the band edges, with BoltzTraP2's limit on the Fermi function's argument (fd._FD_XMAX) set to 60. For the second set, our script finds the mean squared velocity at each energy in bins of 0.005 meV, on up to eight randomly shifted k-meshes.", "BoltzTraP2 interpolated the bands from 1,957 k-points that symmetry leaves distinct, and misses further points near the edges by about 1 meV. The crystal's lattice planes lie up to 9.1 Å apart, so each k-point near a band edge was put on a line of 16 across the zone, at right angles to those planes. As a check, the sums were repeated with lines of half as many, and with a Fourier series that is smoother from one line to the next, each time with other random shifts. That changes the given tables of Seebeck coefficients and conductivities by 4% or less, with a coefficient's size taken as at least 86 μV/K and at most 500. Any that it changes by over 5%, or doesn't give, is null, as is an axis's coefficient wherever its conductivity is. So is any mass or power factor that rests on one, or itself changes by over 10%, or whose best doping isn't settled.", "The undoped values hang on the gap, and the coefficient above all on the assumption that electrons and holes have the same relaxation time. At 600 K they hold only for a perfect crystal, since a real one's defects can outnumber so few carriers. At 300 K so few carriers cross the gap that they aren't given.", "The highest power factor is sought among the dopings of 10¹⁷ to 10²¹ per cm³ that give the coefficient the carriers' own sign, and leave the Fermi level within 0.5 eV of the gap. At 600 and 900 K it is still rising at one of those limits."]}, "run_times": {"this_property": ["r²SCAN single point, 2 runs (10 atoms): 8 s (60 k-points) and 17 s (180 k-points) on 4 vCPUs.", "r²SCAN single point with band energies, 4 runs (10 atoms, 60 k-points): from 9 s (bands at 41 k-points) to 39 s (bands at 89 k-points) on 4 vCPUs, summing to 75 s.", "r²SCAN+SOC single point with band energies, 3 runs (10 atoms, 60 k-points): from 11 s (bands at 56 k-points) to 44 s (bands at 225 k-points) on 16 vCPUs, summing to 91 s.", "r²SCAN+SOC single point with band energies, 7 runs (10 atoms, 60 k-points): from 45 s (bands at 228 k-points) to 2.7 min (bands at 227 k-points) on 16 vCPUs (Intel Xeon), summing to 13 min.", "BoltzTraP2, band interpolation and Boltzmann transport, 3 runs (10 atoms, 10 bands): from 24 s (989 irreducible k-points) to 42 s (1,957 irreducible k-points) on 4 vCPUs (Intel Xeon), summing to 1.7 min.", "BoltzTraP2, band interpolation and search for valleys (10 atoms, 10 bands, 371 irreducible k-points): 4 s on 4 vCPUs (AMD EPYC).", "Together these used 4.0 vCPU-hours."]}}